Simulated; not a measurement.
{"formula": "HfVO4", "space_group": "I4_1md", "property": "effective masses", "method": {"name": "r²SCAN+U without spin–orbit coupling or phonons, as the bare bands' conductivity masses, averaged over each edge's carriers at 300 K", "program": "The DFT code and BoltzTraP2 26.3.1"}, "notes": ["A carrier's mass is the harmonic mean over directions.", "The distance to the next band is the least at one k-point, among the states within 0.1 eV of the edge.", "A density-of-states mass is that of one band with both spins which would hold as many carriers.", "The moments are held in their order, which a real crystal may have lost at 300 K. Another order, even of nearly the same energy, can halve or double a heavy mass.", "These masses can depend strongly on the U, and with the same U two codes differed by a quarter in one of our tests. Real carriers in such a crystal may hop as small polarons, which are left out.", "Coordinates of k are in the reciprocal axes of the conventional cell.", "The remaining notes are on the crystal's structure and ground state.", "r²SCAN+U can choose the wrong magnetic order, or give one to a crystal that really has none.", "A U can give moments to a compound with one d electron that really has none, as it does the metal SrVO₃, and VO₂, whose ions really pair."], "caution": "Some of these results are doubtful; see the notes after them.", "structure": {"cell": {"a": 6.593, "c": 6.208}, "sites": [["Hf", "4a", 0, 0, 0], ["V", "4a", 0, 0, 0.4952], ["O", "8b", 0, 0.1908, 0.2673], ["O", "8b", 0, 0.2122, 0.7525]], "relaxed_in": "r²SCAN+U (U = 1 eV on V)", "starting_structure": "a calculated one from the Alexandria database"}, "values": {"electron_mass_mₑ": 3.6, "electron_masses_by_direction_mₑ": {"in the ab plane": 2.8, "along c": 7.6}, "electron_density_of_states_mass_mₑ": 8.6, "effective_density_of_conduction_states_at_300_K_per_cm3": 6.4e+20, "conduction_bottom_at": "zone-boundary point k = (0.5, 0, 0.5)", "distance_to_the_next_conduction_band_of_its_spin_eV": 0.0, "distance_to_the_conduction_bottom_of_the_other_spin_eV": 0.78, "hole_mass_mₑ": 2.0, "hole_masses_by_direction_mₑ": {"in the ab plane": 2.7, "along c": 1.3}, "hole_density_of_states_mass_mₑ": 5.7, "effective_density_of_valence_states_at_300_K_per_cm3": 3.4e+20, "valence_top_at": "zone-boundary point k = (0.5, 0, 0.5)", "distance_to_the_next_valence_band_of_its_spin_eV": 0.0, "distance_to_the_valence_top_of_the_other_spin_eV": 0.82}, "ground_state": {"method": "r²SCAN+U", "program": "dft", "energy_above_hull_meV_per_atom": 84, "magnetic_order": "ferromagnetic"}, "notes_on_the_results": {"notes": ["The gap of these bands, 0.96 eV, is well under HSE06's, 2.46, but HSE06 can overstate the gaps of such compounds, so either may be the nearer.", "The remaining notes are on the crystal's structure and ground state.", "Another structure of this formula, one from Alexandria in space group C2/m, lies 36 meV per atom below the crystal."], "on_the_method": {"known_error": "We have no test on magnets or on bands as narrow as its electrons', whose masses depend strongly on the functional and the U, and whose real carriers often hop as small polarons."}}, "run_times": {"this_property": ["r²SCAN+U single point with band energies, 6 runs (12 atoms, 256 k-points, spin-polarised): from 15 s (bands at 59 k-points) to 42 s (bands at 320 k-points) on 16 vCPUs (AMD EPYC), summing to 2.9 min.", "BoltzTraP2, band interpolation and Boltzmann transport (12 atoms, 5 bands, 714 irreducible k-points): 38 s on 4 vCPUs (AMD EPYC).", "Together these used 49 vCPU-minutes."]}}